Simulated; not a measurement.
{"formula": "K4W2O6S2·3H2O", "space_group": "C2/c", "property": "relaxed structure and formation energy", "method": {"name": "r²SCAN", "program": "dft", "known_error": "On oxides and halides in our tests, it missed measured formation enthalpies by 0.07 eV per atom and volumes by 1% on average. Its competing phases and elements may have used any of our builds. Put on one zero, their energies agreed within 0.13 meV per atom in nine of ten, but about one magnetic run in fifty ended in another state."}, "notes": ["A learned potential took the relaxation's first steps, and DFT finished it. No distortion of lower symmetry was looked for, except any that an order of spins or orbitals brings, so the crystal may be unstable against one.", "The values with spin–orbit coupling rest on a further run, with no atom moved. All the others leave it out.", "The hull is built from a list of measured and predicted phases of these elements, in the same method. Most of those were relaxed by a learned potential and then loosely by DFT, which in a few left the potential's cell as it was.", "In our tests the cohesive energies of 22 transition metals missed by 0.4 eV per atom on average, and a compound carries its elements' errors in proportion.", "The formation energy leaves out zero-point energy, which matters with so much hydrogen.", "A label such as K1 counts that element's sites, in the structure's order.", "Our list of phases has no other structure of this formula, so none was compared.", "In a wide-gap oxide of Ti, V, Nb, Ta, Mo or W, the gap in r²SCAN is typically 0 to 15% below the measured edge of absorption, by our tests."], "values": {"formation_energy_eV_per_atom": -1.676, "energy_above_hull_meV_per_atom": 0, "cohesive_energy_eV_per_atom": 4.49, "band_gap_eV": 4.26, "gap_is_direct": false, "least_direct_gap_eV": 4.27, "density_g_per_cm3": 3.24, "volume_Å3_per_atom": 16.44, "magnetic_order": "none", "formation_energy_with_spin_orbit_eV_per_atom": -1.672, "band_gap_with_spin_orbit_eV": 4.22, "least_direct_gap_with_spin_orbit_eV": 4.22, "dimensions_of_bonding": 3, "is_polar": false, "nearest_neighbours_Å": {"O–H": 0.97, "W–O": 1.76, "W–S": 2.24, "K–O": 2.72}, "neighbours": {"K1 and K2": "5 O at 2.72 to 2.95 Å and 2 S at 3.28 to 3.67 Å [more S from 3.84 Å]", "W": "3 O (1 at 1.76 and 2 at 1.77 Å) and 1 S at 2.24 Å [WO₃S tetrahedron]", "O1 and O4": "2 H at 0.97 to 0.98 Å (101 to 104° apart) and 2 K at 2.72 to 2.88 Å (K–O–K 96 to 110°)", "O2": "1 H at 1.75 Å (bonded to another atom), 1 W at 1.77 Å and 2 K at 2.72 and 2.79 Å", "O3": "1 W at 1.77 Å and 2 K at 2.75 and 2.95 Å", "O5": "1 W at 1.76 Å and 3 K (1 at 2.76, 1 at 2.85 and 1 at 2.88 Å)", "H1 and H3": "1 O at 0.98 Å, facing 1 O at 1.75 to 1.77 Å (O–H···O 170 to 178°)", "H2": "1 O at 0.97 Å, facing 1 S at 2.31 Å (O–H···S 161°)", "S": "1 W at 2.24 Å and 4 K at 3.28 to 3.67 Å"}, "shortest_distances_of_other_pairs_Å": {"K–W": 3.59}, "lowest_mixture_of_other_formulas": [{"formula": "K2WO3S", "space_group": "C2/m", "share_of_atoms": 0.609, "formation_energy_eV_per_atom": -2.078, "structure_is_from": "our own calculations"}, {"formula": "H2O", "space_group": "Cmc2_1", "share_of_atoms": 0.391, "formation_energy_eV_per_atom": -1.045, "structure_is_from": "the Materials Project"}], "energy_above_that_mixture_meV_per_atom": -2}, "structure": {"cell": {"a": 9.9, "b": 8.361, "c": 18.52, "beta": 99.3}, "sites": [["K", "8f", 0.0684, 0.1942, 0.0619], ["K", "8f", 0.2074, 0.0128, 0.7858], ["W", "8f", 0.0743, 0.3835, 0.8794], ["O", "4e", 0, 0.2085, 0.25], ["O", "8f", 0.0206, 0.4414, 0.1496], ["O", "8f", 0.1621, 0.41, 0.9696], ["O", "8f", 0.1939, 0.1132, 0.429], ["O", "8f", 0.1986, 0.3422, 0.8237], ["H", "8f", 0.005, 0.2833, 0.2098], ["H", "8f", 0.2397, 0.305, 0.5784], ["H", "8f", 0.2449, 0.0431, 0.4662], ["S", "8f", 0.0663, 0.1729, 0.6233]], "relaxed_in": "r²SCAN", "before_relaxation": {"source": "a calculated one from the Materials Project", "space_group": "C2/c", "cell": {"a": 10.084, "b": 8.43, "c": 19.019, "beta": 99.28}, "sites": [["K", "8f", 0.0665, 0.1957, 0.0612], ["K", "8f", 0.2084, 0.0133, 0.7837], ["W", "8f", 0.0741, 0.3839, 0.8795], ["O", "4e", 0, 0.2113, 0.25], ["O", "8f", 0.0208, 0.4377, 0.1499], ["O", "8f", 0.1601, 0.4085, 0.97], ["O", "8f", 0.1921, 0.1065, 0.4253], ["O", "8f", 0.1988, 0.3407, 0.8242], ["H", "8f", 0.0071, 0.2864, 0.2104], ["H", "8f", 0.243, 0.3102, 0.5825], ["H", "8f", 0.2448, 0.0357, 0.461], ["S", "8f", 0.0677, 0.1748, 0.6238]]}}, "notes_on_the_results": {"notes": ["The formation energy is relative to bcc K, bcc W, O₂ molecules, H₂ molecules and orthorhombic S₈.", "The relaxed crystal is itself among the listed phases, one from the Materials Project, and the Materials Project or the COD lists a sample in its space group.", "No moments survive from a start with parallel spins.", "The band gap is indirect, from Γ to the zone-boundary point k = (0.5, 0.5, 0). The least direct gap lies at the zone-boundary point k = (0.5, 0.5, 0). Here k is in the reciprocal axes of the conventional cell."]}, "run_times": {"relaxation_and_ground_state": ["The learned potential PET-MAD, first guess at the structure, which DFT may not use (46 atoms): 11 s on 4 vCPUs (AMD EPYC).", "r²SCAN single point, 2 runs (46 atoms): 13 s (15 k-points, spin-polarised) and 19 s (64 k-points) on 16 vCPUs (AMD EPYC).", "r²SCAN single point (46 atoms, 9 k-points): 15 s on 4 vCPUs (AMD EPYC).", "r²SCAN relaxation (46 atoms, 15 k-points, 6 steps): 21 s on 16 vCPUs (AMD EPYC).", "r²SCAN single point with band energies, 2 runs (46 atoms, 15 k-points): 14 s (bands at 25 k-points) and 49 s (bands at 50 k-points) on 16 vCPUs.", "r²SCAN+SOC single point with band energies (46 atoms, 9 k-points, bands at 11 k-points): 24 s on 16 vCPUs (AMD EPYC).", "Together these used 39 vCPU-minutes."]}}